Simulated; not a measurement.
{"formula": "Ho2Co3Si5", "space_group": "C2/c", "property": "orbital make-up of the electronic states", "method": {"name": "r²SCAN, with Löwdin's projections of the states", "program": "our DFT code", "known_error": "In our tests on 61 crystals, our DFT code and VASP agreed within 0.05 eV on a centre and 1 point on a share nine times in ten, but another choice of orbitals often changes a share by 10 to 60% of itself, and typically moves a centre by 0.1 eV, or by 0.3 for an early metal's d and 0.7 for a metal's p."}, "notes": ["Our DFT code projects the states on free atoms' orbitals, made orthogonal by Löwdin's method, and our own script averages over energy, so counts and shares are approximate.", "A shell's centre is the mean energy of the middle 80% of its filled states, over all its element's atoms, and its marks are the means around their 10% and 90% points. Its count includes its share of the bonds, so a formally empty shell has one too.", "Energies are from the Fermi level, and states are counted down to −12 eV, or −17 for Ho 5d and Si 3p. A shell may have gaps between its marks, so its centre is a mean and needn't be a level. Weight in a distant band can pull a mark far out, and the centre too.", "Densities of states are of both spins, and are converged to about 5%, except beside narrow peaks and in dips. Those at the Fermi level are averaged over about 0.1 eV, so beside a steep edge they take in its tail.", "The rest of the states lies in shells that aren't named, such as most elements' outer s, or in no orbital, as between the atoms. Most metals' empty p shells aren't projected on, so their neighbours' counts and shares take in part of that weight.", "The d shell of Ho is wide enough to take in part of the neighbours' states, so its weight in the filled states and at the Fermi level can be too high.", "The remaining notes are on the crystal's structure and ground state.", "Ho is calculated as trivalent, with its 4f electrons held in the core, so their moment and levels are left out. Its PAW file is pslibrary's, regenerated with an added f projector that was set by agreement with VASP.", "r²SCAN can give a metal moments that are too large, or that the real one lacks, and can choose the wrong order."], "caution": "The crystal's structure or ground state is in some doubt; see the notes after the results.", "values": {"filled_shells": {"Ho 5d": {"electrons_per_atom": 2.5, "centre_eV": -3.29, "lower_mark_eV": -8.5, "upper_mark_eV": -0.7}, "Co 3d": {"electrons_per_atom": 8.0, "centre_eV": -2.08, "lower_mark_eV": -4.0, "upper_mark_eV": -0.9}, "Si 3p": {"electrons_per_atom": 2.8, "centre_eV": -4.07, "lower_mark_eV": -8.3, "upper_mark_eV": -1.3}}, "states_at_the_fermi_level_per_eV_per_atom": 0.38, "mean_states_per_eV_per_atom_in_ranges_from_the_fermi_level": {"−1.5 to 0 eV": 0.73, "−0.3 to 0 eV": 0.36, "0 to 0.3 eV": 0.36, "0 to 1.5 eV": 0.32}, "shares_at_the_fermi_level_percent": {"Co 3d": 50, "Si 3p": 22, "Ho 5d": 19, "the rest": 8}, "states_at_the_fermi_level_per_eV_per_atom_of_its_element": {"Ho 5d": 0.36, "Co 3d": 0.63, "Si 3p": 0.17}}, "structure": {"cell": {"a": 10.65, "b": 11.324, "c": 5.459, "beta": 118.66}, "sites": [["Ho", "8f", 0.2336, 0.1358, 0.2355], ["Co", "4e", 0, 0.5039, 0.25], ["Co", "8f", 0.0992, 0.1382, 0.6273], ["Si", "4e", 0, 0.0118, 0.25], ["Si", "4e", 0, 0.2693, 0.25], ["Si", "4e", 0, 0.715, 0.25], ["Si", "8f", 0.1623, 0.4007, 0.1646]], "relaxed_in": "r²SCAN", "starting_structure": "a calculated one from the Materials Project"}, "ground_state": {"method": "r²SCAN", "program": "our DFT code", "energy_above_hull_meV_per_atom": 0, "magnetic_order_without_4f_moments": "ferromagnetic", "kind_of_order_is_decided_in_this_method": false}, "notes_on_the_results": {"notes": ["Within 1.5 eV of the Fermi level the density of states, per eV and atom and averaged over about 0.1 eV, is highest (1.40) at −1.40 eV. Within 1.5 eV of the Fermi level it is lowest (0.27) at +1.35 eV.", "The remaining notes are on the crystal's structure and ground state.", "The crystal's relaxation began in space group Ibam with 20 atoms in the primitive cell, and didn't keep that symmetry.", "The magnetic order is undecided, since an order that lay near or below parallel spins in rougher runs has no final run on this structure."]}, "run_times": {"this_property": ["Our DFT code, r²SCAN single point with density of states (40 atoms, 100 k-points, 567-point k-mesh for the density of states, spin-polarised): 14 min on 16 vCPUs (AMD EPYC)."]}}